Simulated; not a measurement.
{"formula": "MoBe12", "space_group": "I4/mmm", "property": "surface energy and work function", "of": {"face": "(1 1 0)", "terminations": ["2 Be, with 2 Be at 0.76 Å and 2 Be at 1.48 Å beneath it as cut", "2 Be, with 2 Be at 0.71 Å and MoBe2 at 1.79 Å beneath it as cut"]}, "method": {"name": "r²SCAN on a slab", "program": "dft", "known_error": "In our r²SCAN tests, work functions were 0.2 eV too low on average and up to 0.7 (37 faces of 16 crystals), and five elements' mean surface energies within 21% of measurement; compounds' are untested."}, "notes": ["The surface stress is rough: in our test on one face of a metal, it went from 0.8 to 1.9 N/m with the mesh and the thickness.", "The cut breaks 84.2 Be–Be (2.10 to 2.59 Å) and 9.4 Mo–Be (2.76 Å) bonds per nm², for the two new faces together.", "The slab's two sides differ, so its energy and stress are their means, and any pair of numbers is in the order of the terminations.", "The slab is bare and stoichiometric. A learned potential (PET-OMat) chose its cut and starting positions, from which r²SCAN relaxed it, with its middle held. A reconstruction may have been missed, and no other thickness was tried."], "values": {"mean_surface_energy_J_per_m2": 2.5, "work_function_eV": [5.25, 4.48], "mean_tensile_surface_stress_averaged_over_directions_N_per_m": 2.2, "outer_atoms_move_out_from_slab_middle_A": [{"Be": -0.09}, {"Be": -0.1}]}, "structure": {"cell": {"a": 7.21, "c": 4.195}, "sites": [["Mo", "2a", 0, 0, 0], ["Be", "8f", 0.25, 0.25, 0.25], ["Be", "8i", 0.3505, 0, 0], ["Be", "8j", 0.2893, 0.5, 0]], "relaxed_in": "r²SCAN", "starting_structure": "a calculated one from the Materials Project", "slab": {"atoms": 26, "thickness_A": 10.2, "surface_cell": {"a": 4.2, "b": 5.51, "gamma": 67.6}}}, "ground_state": {"method": "r²SCAN", "program": "dft", "energy_above_hull_meV_per_atom": 0, "magnetic_order": "none"}, "notes_on_the_results": {"notes": ["Another cut of this face gives 2.5 J/m²."]}, "run_times": {"this_property": ["The learned potential PET-OMat, first guess at the structure, which DFT may not use (13 atoms): 12 s on 4 vCPUs (AMD EPYC).", "The learned potential PET-OMat, screening and relaxations of candidate slabs, 3 runs (at most 112 atoms): from 55 s (1 face) to 3.9 min (12 faces) on 16 vCPUs (Intel Xeon), summing to 5.8 min.", "r²SCAN relaxation in a fixed cell, 5 runs (cell with vacuum): from 18 s (26 atoms, 81 k-points, 5 steps) to 64 s (78 atoms, 28 k-points, 7 steps) on 16 vCPUs (AMD EPYC), summing to 2.6 min.", "r²SCAN single point, 10 runs: from 7 s (13 atoms, 13×13×13 k-mesh) to 78 s (78 atoms, 50 k-points, cell with vacuum) on 16 vCPUs, summing to 4.2 min.", "Together these used 3.4 vCPU-hours.", "These runs were for 5 cuts of its faces together."]}}